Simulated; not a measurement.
{"formula": "CuAl2O4", "space_group": "Cm", "property": "magnetic ground state among collinear orders", "method": {"name": "r²SCAN", "program": "dft", "known_error": "On oxides and halides that come out as metals without a U in our tests, it told rightly whether a magnet has a net moment or is an antiferromagnet in 25 of 44, and gave moments to 32 of 38 that have no magnetic order. Its competing phases and elements may have used any of our builds. Put on one zero, their energies agreed within 0.13 meV per atom in nine of ten, but about one magnetic run in fifty ended in another state."}, "notes": ["The moments are spins alone, and a site's is that within a sphere whose radius is about 0.4 of its atom's shortest bond.", "A label such as Cu1 counts that element's sites, in the structure's order.", "Without a U, r²SCAN can turn an insulating oxide or halide with moments into a metal.", "r²SCAN can give a metal moments that are too large, or that the real one lacks, and can choose the wrong order."], "caution": "Some of these results are doubtful; see the notes after them.", "values": {"magnetic_order": "ferromagnetic", "kind_of_order_is_decided_in_this_method": false, "net_moment_μB_per_formula_unit": 1.0, "magnetisation_T": 0.18, "site_moments_μB": {"Cu1": 0.83, "Cu2": 0.5, "Cu3": 0.53, "Cu4": 0.5, "Cu5": 0.82, "Cu6": 0.59, "Cu7": 0.78, "Cu8": 0.63, "O1": 0.03, "O3": 0.16, "O4": 0.19, "O5": 0.05, "O7": 0.03, "O8": 0.17, "O9": 0.05, "O13": 0.05, "O14": 0.14, "O16": 0.07, "O17": 0.05, "O18": 0.21, "O19": 0.18, "O20": 0.05, "O21": 0.05, "O22": 0.04, "O23": 0.06, "O24": 0.19}, "spin_polarisation_at_fermi_level_percent": -100, "whole_band_gap_of_the_insulating_spin_eV": 3.7, "list_of_orders": [{"order": "parallel spins", "energy_meV_per_magnetic_atom": 0}, {"order": "spins opposed in none of the Cu1–Cu8 pairs at 3.11 Å, all of the Cu1–Cu3 pairs at 3.32 Å, none of the Cu3–Cu4 pairs at 3.41 Å, all of the Cu5–Cu6 pairs at 5.22 Å and none of the Cu4–Cu5 pairs at 5.29 Å", "energy_meV_per_magnetic_atom": 0.0}, {"order": "spins opposed in none of the Cu1–Cu8 pairs at 3.11 Å, none of the Cu1–Cu3 pairs at 3.32 Å, none of the Cu3–Cu4 pairs at 3.41 Å, none of the Cu5–Cu6 pairs at 5.22 Å and all of the Cu4–Cu5 pairs at 5.29 Å", "energy_meV_per_magnetic_atom": 0.1}, {"order": "spins opposed in all of the Cu1–Cu8 pairs at 3.11 Å, none of the Cu1–Cu3 pairs at 3.32 Å, all of the Cu3–Cu4 pairs at 3.41 Å, all of the Cu5–Cu6 pairs at 5.22 Å and none of the Cu4–Cu5 pairs at 5.29 Å", "energy_meV_per_magnetic_atom": 0.2}]}, "structure": {"cell": {"a": 9.82, "b": 5.713, "c": 19.065, "beta": 101.09}, "sites": [["Cu", "2a", 0, 0, 0], ["Cu", "2a", 0.0375, 0, 0.594], ["Cu", "2a", 0.2116, 0, 0.1581], ["Cu", "2a", 0.277, 0, 0.3401], ["Cu", "2a", 0.3809, 0, 0.6226], ["Cu", "2a", 0.4657, 0, 0.9015], ["Cu", "2a", 0.6222, 0, 0.3713], ["Cu", "2a", 0.8025, 0, 0.8515], ["Al", "2a", 0.1332, 0, 0.8752], ["Al", "2a", 0.2598, 0, 0.7514], ["Al", "2a", 0.5001, 0, 0.4995], ["Al", "2a", 0.5234, 0, 0.0949], ["Al", "2a", 0.7283, 0, 0.6567], ["Al", "2a", 0.7444, 0, 0.2497], ["Al", "2a", 0.8697, 0, 0.1285], ["Al", "2a", 0.9701, 0, 0.4098], ["Al", "4b", 0.2542, 0.2459, 0.4994], ["Al", "4b", 0.2466, 0.2462, 1.0014], ["Al", "4b", 0.494, 0.25, 0.25], ["Al", "4b", 0.5132, 0.2516, 0.7501], ["O", "2a", 0.0382, 0, 0.1956], ["O", "2a", 0.0766, 0, 0.6993], ["O", "2a", 0.1907, 0, 0.0546], ["O", "2a", 0.2034, 0, 0.5543], ["O", "2a", 0.3013, 0, 0.9459], ["O", "2a", 0.316, 0, 0.4462], ["O", "2a", 0.447, 0, 0.7967], ["O", "2a", 0.4446, 0, 0.3018], ["O", "2a", 0.5717, 0, 0.6925], ["O", "2a", 0.5569, 0, 0.1905], ["O", "2a", 0.691, 0, 0.5569], ["O", "2a", 0.6883, 0, 0.0635], ["O", "2a", 0.8104, 0, 0.4445], ["O", "2a", 0.8021, 0, 0.9533], ["O", "2a", 0.9339, 0, 0.3125], ["O", "2a", 0.9628, 0, 0.807], ["O", "4b", 0.0685, 0.2597, 0.4438], ["O", "4b", 0.0752, 0.2248, 0.9377], ["O", "4b", 0.1728, 0.2748, 0.3029], ["O", "4b", 0.1908, 0.2188, 0.8113], ["O", "4b", 0.3251, 0.2441, 0.692], ["O", "4b", 0.3172, 0.2847, 0.1932], ["O", "4b", 0.4224, 0.2603, 0.0678], ["O", "4b", 0.4329, 0.2269, 0.5551]], "relaxed_in": "r²SCAN", "starting_structure": "a calculated one from the Materials Project"}, "ground_state": {"method": "r²SCAN", "program": "dft", "energy_above_hull_meV_per_atom": 65}, "notes_on_the_results": {"notes": ["By their coarse meshes of k-points, the list's energies can be several meV off.", "The polarisation is averaged over about 0.1 eV, and is negative since it favours the minority spin.", "The magnetic order is undecided, since the lowest states are too close to rank with confidence. One of them has opposed spins and no net moment, and the values are for another.", "This is the lowest state found from 54 collinear starts. The list's distances and energies, per Cu, are from rougher runs with fewer k-points, on the structure relaxed from parallel spins. With the full k-points, and relaxed only where that promised a gain, the best other state (spins opposed in none of the Cu1–Cu8 pairs at 3.11 Å, none of Cu1–Cu3 at 3.32 Å, none of Cu3–Cu4 at 3.41 Å, none of Cu5–Cu6 at 5.22 Å and all of Cu4–Cu5 at 5.29 Å) lies 0.1 meV per Cu higher. The list leaves out further states, from +0.8 up.", "The ground state's Fermi level lies about 0.9 eV below a gap of about 2.3 eV, with 8 holes between them for every 56 atoms. It is a half-metal, with its gap in the majority spin."]}}